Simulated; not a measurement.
{"formula": "Y2IrCu2", "space_group": "C2/c", "property": "plasma frequency and Fermi velocity", "method": {"name": "r²SCAN", "program": "The DFT code and BoltzTraP2 26.3.1", "known_error": "In our tests on 28 metals, its plasma frequencies missed the measured ones by 13% in the median and were mostly too high, most of all in the magnets Fe and FeSn, at 1.7 and 2.6 times the measured."}, "notes": ["BoltzTraP2 interpolated the bands from 6171 irreducible k-points. The sums over the Fermi surface are at 300 K, without spin–orbit coupling. The plasma frequency is Drude's, unscreened. All electrons are taken to have one mean free path λ, which isn't calculated. Correlations that make electrons heavier are left out."], "values": {"plasma_frequency_eV": 2.72, "rms_fermi_velocity_1e5_m_per_s": 3.36, "resistivity_times_mean_free_path_1e-16_ohm_m2": 24.5, "lowest_plasma_frequency_eV": 2.15, "highest_plasma_frequency_eV": 3.23, "resistivity_times_mean_free_path_along_best_axis_1e-16_ohm_m2": 18.0, "resistivity_times_mean_free_path_along_worst_axis_1e-16_ohm_m2": 37.0}, "structure": {"cell": {"a": 9.24, "b": 6.323, "c": 7.051, "beta": 111.5}, "sites": [["Y", "8f", 0.1739, 0.0812, 0.1591], ["Ir", "4e", 0, 0.7356, 0.25], ["Cu", "8f", 0.0781, 0.3744, 0.4421]], "relaxed_in": "r²SCAN", "starting_structure": "a calculated one from the Alexandria database"}, "ground_state": {"method": "r²SCAN", "program": "dft", "energy_above_hull_meV_per_atom": 66, "magnetic_order": "none"}, "notes_on_the_results": {"notes": ["The plasma frequency is 3.23 eV at 4° from [10−1], 2.68 at 21° from [101] and 2.15 along b, with a root mean square of 2.72. On their own k-mesh, these sums have 0.48 states per eV and atom at the Fermi level.", "The resistivity times λ is 18.0 × 10⁻¹⁶ Ω m² at 7° from [10−1], 24.9 at 22° from the normal to the ab plane and 37.0 along b, with a harmonic mean of 24.5."]}, "run_times": {"this_property": ["r²SCAN single point with band energies, 16 runs (10 atoms, 245 k-points): from 12 s (bands at 114 k-points) to 34 s (bands at 1,029 k-points) on 16 vCPUs, summing to 5.8 min.", "BoltzTraP2, band interpolation and Boltzmann transport, 4 runs (10 atoms, 6 bands): from 3 s (114 irreducible k-points) to 23 s (2,352 irreducible k-points) on 4 vCPUs (Intel Xeon), summing to 33 s.", "BoltzTraP2, band interpolation and Boltzmann transport (10 atoms, 6 bands, 6,171 irreducible k-points): 89 s on 32 vCPUs (Intel Xeon).", "Together these used 2.4 vCPU-hours."]}}